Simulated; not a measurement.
{"film": "Ni2Al3", "face": "Ni₂Al₃(10-11)", "precursor": "NiCp2", "co_reactants": ["AlH(CH3)2"], "abbreviations": {"CpH": "cyclopentadiene, C5H6", "Cp": "cyclopentadienyl, C5H5"}, "about": "A calculated cycle of thermal atomic layer deposition (ALD), in growth on one face of the film itself, so it says nothing of nucleation on another material. Its values are calculated, and use a measurement only where they say so. The precursor and the process may never have been tried, and volatility wasn't calculated. * marks an adsorbed species, (g) a gas and (s) a solid. Formulas show which atoms are joined, and no multiple bonds.", "caveat": "In rev-vdW-DF2's tests of this slab with Cl, CO and an adatom, a finer k-mesh than the energies' moved an energy of adsorption by up to 0.01 eV (0.9%), a wider cell (where the site was the same) by 0.01 eV (0.9%), and more held layers by 0.04 eV (2.9%), where the percentages are of those energies' mean size.", "series": ["Thermal ALD on Ni₂Al₃(10-11) with AlH(CH3)2, in which the metal's precursor changes", "Thermal ALD on Ni₂Al₃(10-11) from NiCp2, in which the co-reactant changes", "Thermal ALD from NiCp2 and AlH(CH3)2, in which the film or its face changes"], "conditions": "NiCp2 at 10 Pa for 2 s, then AlH(CH3)2 at 100 Pa for 10 s, each followed by 5 s in vacuum. Single AlH(CH3)2 units are in equilibrium with larger molecules, which are taken to land as such units with no barrier.", "method": {"slab": "The slab was cut from the crystal at rev-vdW-DF2's lattice (a = 4.023, c = 4.895 Å), and is 8.5 Å thick, with its lowest 56% of atoms held and Al outermost. In rev-vdW-DF2 it had the lowest surface energy of 27 endings of 9 low-index faces that aren't polar, each in its smallest cell, at chemical potentials midway between those of the film's equilibria with its two neighbouring solids.", "dft": "Plane-wave PAW DFT in our DFT code. Each adsorbed fragment and each step was calculated alone on a slab about 11 to 14 Å wide. Learned potentials proposed poses and paths, and rev-vdW-DF2 gave the structures and the adsorbates' harmonic vibrations. r²SCAN+rVV10, optB88-vdW and RPBE are single points on those. optB88-vdW is close kin to rev-vdW-DF2, so their agreement shows little. RPBE has no dispersion, and can leave a molecule unbound on those structures, which acts as a false barrier to its landing, so its kinetics means little for bulky precursors.", "network": "The steps were listed by rule: the loss of each ligand, the scissions of small fragments, chosen transfers of H and of ligands, and the ways to volatile products. A step outside that list may be faster. A metal complex or silane that any of our cycles doses is taken only in the pose in which it lands, even where a step makes it on the face. Some have a form that is lower by 0.2 to about 2 eV, so such a step can be far too slow. A larger ligand breaks down only by the one or two routes that a rough search with the learned potential PET-MAD found easiest, and takes H in one order. That choice matters: for one Ru precursor, adding other cycles' carbon fragments cut the growth 7 to 600 times, and the precursor's own deposition thousands of times. The co-reactant by itself runs on all this cycle's steps, which depend on the precursor's ligands, so its own deposit, and whether growth counts as self-limited, can differ greatly between cycles on one face.", "rates": "Harmonic transition-state theory, on the adsorbates' own modes less a saddle's lowest, with those under 50 cm⁻¹ raised to that, and ideal gases with their full entropy. There's no tunnelling, and equivalent paths count once. Diffusion and a molecule's landing in its adsorbed state are assumed to have no barrier. An atom joins or leaves a solid, with no barrier, as a bare adatom. On a flat face a lone one usually lies well above the solid, so the last ligand may leave more easily at a real step or island. A metal atom can also do so with one of the face's O, as at a kink, and in a further run with one halogen. Either can give etching, which may or may not be real. Where DFT's layers of a compound film's own elements, or of Al or Zn, gather into islands, atoms also pass straight between those and the solids, which can speed etching as well as growth, though a step's values are a lone adatom's. Other atoms first have to leave theirs.", "simulation": "Our own mean-field rate equations, with 15 sites a nm² and nothing fitted to measurements, ran from the clean face for up to 100 cycles. Residues can go on building up for thousands, so even a growth that isn't marked as still changing may later fall, or stop. By-products never return, one with a metal, Si or B but no C or H leaves no faster than its vapour pressure in that functional allows (where it isn't also a reactant, and the calculated solids and 100 Pa of O2 can make it up; RPBE's is often many powers of ten above the others', and can give false etching), and the face keeps its structure. In a cycle, residues stay on top and block the face, and a solid that their chemical potentials favour is only noted. The precursor was also run by itself, on the steps that all its cycles on this face share, and once more with its metal's carbides, nitrides, oxides and phosphides free to grow and one atomic layer of the film within reach. Any carbon of its own can also become graphite, with no barrier, in a third such run, and in no other. In those three its own O, and its N except on a nitride, are crowded as its other fragments are. No other solid has a surface of its own, so the model can miss the growth of an oxide that ends a real window. The cycles ended sooner only where they repeated exactly, or were very slow to integrate. Any others are marked as still changing if their deposit varied by over 5% plus 0.005 atoms a nm² in the last 30, unless they swing. A swing's mean can depend on the time steps. The metal and each calculated compound of the film's two elements can grow, with no barrier to nucleation or to mixing, though a bare metal atom reaches a compound only through its pure solid, and one atomic layer of the earlier film can react in each cycle, or in the whole of a reactant's run by itself. Many windows rest on that depth. Bare foreign adatoms that are under 1e-20 a site name no solid, unless the face also holds islands of them, or bare carbon chains.", "crowding": "A fragment's binding weakens as in DFT's layers of it, or of one with the same two or more atoms other than H, and steeply beyond the densest, which a small cell can make too sharp for a large ligand. Any other, and NH3, is raised by the layer's spreading pressure times its van der Waals footprint, and if it's volatile by at most its binding. Any attraction in DFT's layers is left out, unless single atoms gather into islands. A gas with a calculated vapour pressure counts as volatile above 1e-4 Pa, a sharp switch that can itself start or stop the growth. Only this cycle's own layers lend their curves, so another cycle on this face may crowd the same fragment differently. A molecule that may lie on top of the layer takes almost no room, so one that evaporates slowly can pile up past a layer. A metal complex's saddle is raised as its reactants are, and any other by the mean of its two sides. There are no hydrogen bonds between unlike species, so NH3 and H2O are hindered too much. In 5678 of our rev-vdW-DF2 calculations of a fragment or a saddle in a layer of another, made after this rule was chosen, the mean rise was 0.52 eV, and 0.80 eV by this rule, whose mean error was 0.50 eV (77% of the rises' mean size). 40% of those layers were of O, CO, Cl or F, and 75% on pure metals. A full layer can jam, since a step's products need their whole size in it, which can give a false lack of growth. Growth can be very sensitive to those sizes: making one residue 7% smaller cut one cycle's a hundredfold, and giving fragments that differ only in H their own sizes, in place of one, moved some onsets by over 200 K, in several functionals alike. The model also assumes that H crowds only H, that bare metal atoms crowd only each other, that a co-reactant's own O, N, halogen, Si, B, Al or Zn species crowd only each other (but for O beside a halide or oxide precursor), and that all the rest crowd each other. In DFT's layers those groups do crowd each other. The assumption stands in for a real layer's defects and for reactions on top of it, so the groups' amounts can add up to more than a real face holds. One further run has a single group. Where a layer was calculated in two cells, and its lone fragment binds more strongly in the wider one than in the narrower, that gain is left out, as is any smaller repulsion."}, "checks_against_measurements": ["This model missed our pass mark against published processes (70% of each outcome right, and temperatures within 50 K, better than guessing their median and 75% in order). So did an earlier version, whose cases guided its changes. It ran at its own doses, on flat faces, and is fitted to no case, but wasn't built blind to any. Growth counted, self-limited or not, at any temperature that the paper tried, unless one foreign solid stayed favoured. The figures are rev-vdW-DF2's. Its new cases are too few for a pass. Of 6 processes that grew the metal, it grew it in 3, but all of those are just old cases with one more dose. In 6 that grew an oxide or a nitride, it grew no metal, but nothing else either. For 7 precursors, its temperatures of decomposition were a mean 219 K from the published ones (42% of the absolute temperature; +162 K with its sign), or 120 K (23%; +40 K) if their carbon can become graphite, against 85 K for guessing their median. Many of the published ones are only upper bounds, and one is disputed. On the old cases, which are no test of the changes, it grew the metal in 19 of the 24 that did (RPBE in 4, and rev-vdW-DF2 in 2 if every adsorbate crowds every other), and wrongly in 3 of the 11 that didn't. It was off by 78 K (16%; +58 K) in 18 lowest reported temperatures of growth, against 47 K for guessing, and by 267 K (50%; +255 K) in 8 of decomposition, or 126 K (24%; +37 K) with graphite, against 86 K. Temperatures outside 50 to 650 °C count as those ends, and without graphite 9 of the 15 precursors didn't decompose below 650 °C. Most of the processes that grew the metal burn the ligands of Ru, Rh or Ir, and none confirms the model's growth from a chloride, or of a silicide or an aluminide.", "The model also missed our pass mark on published processes for Co, Cu, Ni, Pt, W and four nitrides, with no silicide or aluminide among them. They were listed beforehand, but the model was then changed after runs on closely related cycles, and a few weren't calculated. In rev-vdW-DF2 it grew the metal in 13 of 15 that did (7 if every adsorbate crowds every other, and 4 in RPBE), though two of those were only a Cu precursor's own decomposition. The count stayed at 13 until more of nitrogen's steps were added, which made it 14, but that came after these results had been seen, so the gain is no test. It grew the metal in just 2 of 12 more that had been set aside as poorer tests. It grew a conducting nitride in 2 of 10 that did, and only from 450 °C. Of 28 that gave an oxide, another nitride or nothing, it wrongly grew the conductor in 11 (4 with that crowding), and nothing in 14. With O₂ or O₃ as the only co-reactant, all 12 processes of Co, Cu, Ni and W really gave oxides, but it gave the metal in 7. It was off by a mean 122 K (23% of the absolute temperature; +89 K with its sign) in 11 lowest reported temperatures of growth, most of all on the nitrides, against 79 K for guessing their median. In 11 temperatures of decomposition, many only bounds and none on Cu or Ni, it was off by 264 K (51%; +264 K), or 135 K (26%; +84 K) with graphite, against 66 K. Those figures count as 650 °C the 2 that didn't grow below that, and the 7 that didn't decompose (1 with graphite).", "Against the tabulated enthalpies of 26 whole reactions of 12 precursors (halides, carbonyls and RuO₄), for each molecule of precursor, the mean absolute error was 1.57 eV (47% of the mean size) in rev-vdW-DF2, 1.59 (47%) in r²SCAN+rVV10, 1.94 (57%) in optB88-vdW and 1.76 (52%) in RPBE. Every one was too far uphill in every method, so the methods' spread doesn't show this error. VASP repeated three of them in all but RPBE, and was a further 0.05 to 0.36 eV uphill (2% to 13% of the error). In rev-vdW-DF2, 93 differences between them of over 0.3 eV (5.1 on average) were 15% off, and 95% had the right sign. So rev-vdW-DF2 missed our pass mark (0.5 eV and 15%). For 3 that burn two precursors' ligands, the mean absolute error was 5.53 eV (8.9% of the mean size) in rev-vdW-DF2, 4.46 (7.1%) in r²SCAN+rVV10, 5.67 (9.1%) in optB88-vdW and 4.88 (7.8%) in RPBE. So rev-vdW-DF2 missed our pass mark (the same).", "Against 15 barriers of small molecules on Ru, Rh, Ir and NiAl, derived from measurements (three are those of functionals that match molecular beams, one of them RPBE), the mean absolute error was 0.41 eV (46% of the mean size) in rev-vdW-DF2, 0.50 (55%) in r²SCAN+rVV10, 0.35 (39%) in optB88-vdW and 0.16 (18%) in RPBE. On average rev-vdW-DF2 put the 7 from the gas 0.56 eV (77%) too low, the 5 splittings on the surface 0.29 eV (31%) too low and the 3 recombinations 0.28 eV (22%) too high. In rev-vdW-DF2, 29 differences between them of over 0.2 eV (0.87 on average) were 58% off, and 86% had the right sign. So rev-vdW-DF2 missed our pass mark (0.2 eV and 25%, with differences under 50% off and 85% right in sign). RPBE met it. Trends between faces are barely tested. No measured case had a halogen, a precursor or a large ligand, or was on Mo or a silicide.", "Against 9 binding energies of H, O and small molecules on Ru, Rh and Ir, derived from measurements, the mean absolute error was 0.33 eV (29% of the mean size) in rev-vdW-DF2, 0.49 (43%) in r²SCAN+rVV10, 0.33 (29%) in optB88-vdW and 0.29 (25%) in RPBE. In rev-vdW-DF2, all of them were too strong. RPBE's error is mostly that of NH₃ and two alkanes, which it binds too weakly or not at all. In rev-vdW-DF2, 7 differences between them of over 0.2 eV (0.61 on average) were 25% off, and 100% had the right sign. So rev-vdW-DF2 missed our pass mark (0.2 eV and 25%, with differences under 50% off and 85% right in sign). Trends between faces are barely tested. No measured case had a halogen, a precursor or a large ligand, or was on Mo or a compound."], "this_network": {"fragments": 59, "steps": {"with a saddle": 78, "with no saddle on their lowest proposed path": 1, "with an estimated top": 1}, "layers": 11}, "how_steps_are_given": "All are for the bare face, and count from reactants that lie apart, so crowding changes them. A rate is the constant times each reactant's coverage, and a landing's is for one site at its dose's pressure. The bonds and the prefactor are rev-vdW-DF2's, and the prefactor goes with the electronic barrier at 300 °C. The lists of fastest steps rank only scissions, chosen transfers and desorption, and not additions or most other reverse steps, which may be faster.", "cycle": {"simulation": "rev-vdW-DF2's at 400 °C", "outcome": "the cycles deposit an excess of the co-reactant's metal, with solid C favoured; the co-reactant by itself, from the clean face, goes on depositing its own metal", "route": "A closed route for one unit of film, which doesn't run at any useful rate. It's pieced together from the commonest steps in any of that simulation's cycles, with a preference for taking up a co-reactant and for ordinary by-products.", "net": {"reaction": "2 NiCp2(g) + 13/4 [AlH(CH3)2]2(g) → Ni2Al3(s) + 7/2 Al(CH3)3(g) + 4 CpH(g) + 5/2 CH4(g)", "electronic energy, and free energy at 200, 300 and 400 °C with each gas at 1 bar, in eV": {"rev-vdW-DF2": [-4.53, -7.35, -7.98, -8.59], "r²SCAN+rVV10": [-3.65, -6.47, -7.1, -7.71], "optB88-vdW": [-4.06, -6.88, -7.51, -8.12], "RPBE": [-4.9, -7.72, -8.35, -8.96]}, "agreement": "The functionals agree on the sign at 300 °C, where they differ by up to 1.25 eV, or 16% of its mean size.", "by_other_methods": {"about": "Enthalpy at 298 K, partly from measurement. The gases and the solid's free atoms are in each method, in Gaussians, with rev-vdW-DF2's vibrations. The atoms condense by their elements' measured enthalpies of sublimation (CRC Handbook, 2000), and a compound forms from its elements in rev-vdW-DF2. It has no spin–orbit coupling, whose lowering of a heavy atom would put deposition further downhill. No rate or simulation uses it. Against the tabulated enthalpies of 12 reductions of gaseous halides and oxides by H₂, the mean absolute error was 0.46 eV (20% of the mean size) in ωB97M-V, 0.55 (23%) in ωB97M(2) and 0.35 (15%) in CCSD(T). So ωB97M-V missed our pass mark (0.5 eV and 15%). On the 26 reactions by which the slabs' methods were checked, the mean absolute error was 0.72 eV (21% of the mean size) in ωB97M-V, 0.85 (25%) in ωB97M(2) and 0.32 (9.4%) in CCSD(T). On the 3 that burn ligands, the mean absolute error was 1.68 eV (2.7% of the mean size) in ωB97M-V, 1.68 (2.7%) in ωB97M(2) and 0.32 (2.1%) in CCSD(T) (on the 1 that gave a value). No scored case had Rh or Ir. The double hybrid ωB97M(2) can break down on Ni and Co complexes: it gives 4.0 eV for Ni(CO)4 → Ni + 4 CO, over twice CCSD(T)'s 1.9. No scored case had Co.", "enthalpy_at_25_°C_eV": {"CCSD(T)": -2.78, "ωB97M-V": -3.98, "ωB97M(2)": -2.1}}}, "doses": [{"dose": "NiCp2", "sum": "2 NiCp2(g) + 3 Al* + 4 CH* → Ni2Al3(s) + 4 CpH(g) + 4 C*", "steps": [{"step": "NiCp2(g) → NiCp2*", "times": "2", "rev-vdW-DF2": [-1.91, 0.0, 3.8, 3.7, 3.7], "r²SCAN+rVV10": [-1.6, 0.0, 3.8, 3.7, 3.7], "optB88-vdW": [-1.95, 0.0, 3.8, 3.7, 3.7], "RPBE": [-0.85, 0.0, 3.8, 3.7, 3.7]}, {"step": "NiCp2* → Ni(Cp)* + (Cp)*", "times": "2", "note": "Its top is the highest of several saddles.", "rev-vdW-DF2": [-3.15, 2.4, 4.3, 5.6], "r²SCAN+rVV10": [-3.32, 1.0, 3.4, 5.1, 6.3], "optB88-vdW": [-3.19, 1.05, 2.8, 4.7, 5.9], "RPBE": [-2.71, -0.3, 2.0, 3.7], "bonds_at_the_saddle": "Ni–C 2.16 Å", "log10_prefactor": 13.9}, {"step": "Ni(Cp)* → Ni* + (Cp)*", "times": "2", "rev-vdW-DF2": [0.71, 1.43, -2.2, 0.2, 2.0], "r²SCAN+rVV10": [1.11, 1.73, -5.3, -2.4, -0.2], "optB88-vdW": [0.59, 1.36, -1.5, 0.8, 2.5], "RPBE": [0.89, 1.75, -5.6, -2.6, -0.4], "bonds_at_the_saddle": "Ni–C 2.28 Å", "log10_prefactor": 12.8}, {"step": "CH* → C* + H*", "times": "4", "rev-vdW-DF2": [0.57, 1.95, -6.3, -2.9, -0.5], "r²SCAN+rVV10": [0.58, 2.11, -8.0, -4.3, -1.7], "optB88-vdW": [0.5, 1.93, -6.1, -2.7, -0.3], "RPBE": [0.61, 2.03, -7.1, -3.6, -1.0], "bonds_at_the_saddle": "C–H 1.79 Å", "log10_prefactor": 14.3}, {"step": "(Cp)* + H* → CpH*", "times": "4", "rev-vdW-DF2": [0.13, 0.9, 3.5, 5.2, 6.4], "r²SCAN+rVV10": [0.09, 0.91, 3.3, 5.1, 6.3], "optB88-vdW": [0.19, 0.92, 3.2, 4.9, 6.2], "RPBE": [0.09, 0.82, 4.3, 5.9, 7.0], "bonds_at_the_saddle": "C–H 1.67 Å", "log10_prefactor": 13.1}, {"step": "CpH* → CpH(g)", "times": "4", "rev-vdW-DF2": [1.99, 1.99, -2.6, 1.0, 3.4], "r²SCAN+rVV10": [2.13, 2.13, -4.2, -0.3, 2.4], "optB88-vdW": [2.02, 2.02, -3.0, 0.7, 3.2], "RPBE": [1.03, 1.03, 7.6, 9.4, 10.6], "log10_prefactor": 18.5}, {"step": "Ni* → Ni(s)", "times": "2", "reaction_energy_eV": {"rev-vdW-DF2": 0.06, "r²SCAN+rVV10": -0.2, "optB88-vdW": 0.13, "RPBE": 0.2}}, {"step": "2/3 Ni(s) + Al* → 1/3 Ni2Al3(s)", "times": "3", "reaction_energy_eV": {"rev-vdW-DF2": -0.96, "r²SCAN+rVV10": -1.05, "optB88-vdW": -0.91, "RPBE": -0.89}}]}, {"dose": "AlH(CH3)2", "sum": "13/4 [AlH(CH3)2]2(g) + 4 C* → 7/2 Al(CH3)3(g) + 3 Al* + 5/2 CH4(g) + 4 CH*", "steps": [{"step": "[AlH(CH3)2]2(g) → 2 AlH(CH3)2*", "times": "13/4", "rev-vdW-DF2": [-2.11, 0.0, 4.8, 4.4, 2.9], "r²SCAN+rVV10": [-2.14, 0.0, 4.9, 4.8, 4.2], "optB88-vdW": [-2.23, 0.0, 4.8, 4.5, 3.1], "RPBE": [-1.3, 0.0, 4.7, 3.1, 1.5]}, {"step": "AlH(CH3)2* → Al(CH3)2* + H*", "times": "7/2", "rev-vdW-DF2": [0.05, 0.56, 6.3, 7.3, 8.0], "r²SCAN+rVV10": [-0.09, 0.51, 6.9, 7.8, 8.4], "optB88-vdW": [0.12, 0.64, 5.6, 6.7, 7.5], "RPBE": [0.13, 0.67, 5.1, 6.4, 7.2], "bonds_at_the_saddle": "Al–H 2.76 Å", "log10_prefactor": 12.3}, {"step": "AlH(CH3)2* → AlH(CH3)* + CH3*", "times": "3", "rev-vdW-DF2": [-0.46, 0.18, 10.0, 10.4, 10.6], "r²SCAN+rVV10": [-0.53, 0.09, 11.1, 11.2, 11.3], "optB88-vdW": [-0.41, 0.27, 9.1, 9.6, 10.0], "RPBE": [-0.5, 0.31, 8.7, 9.2, 9.6], "bonds_at_the_saddle": "Al–C 2.40 Å", "log10_prefactor": 12.0}, {"step": "AlH(CH3)* → AlH* + CH3*", "times": "3", "rev-vdW-DF2": [-0.13, 0.57, 6.3, 7.3, 8.0], "r²SCAN+rVV10": [-0.16, 0.56, 6.4, 7.4, 8.1], "optB88-vdW": [-0.17, 0.57, 6.3, 7.3, 8.0], "RPBE": [-0.02, 0.74, 4.5, 5.8, 6.7], "bonds_at_the_saddle": "Al–C 2.46 Å", "log10_prefactor": 12.3}, {"step": "Al(CH3)2* + CH3* → Al(CH3)3*", "times": "7/2", "rev-vdW-DF2": [0.58, 0.58, 6.3, 7.4, 8.2], "r²SCAN+rVV10": [0.64, 0.66, 5.4, 6.6, 7.5], "optB88-vdW": [0.58, 0.58, 6.4, 7.5, 8.2], "RPBE": [0.65, 0.65, 5.6, 6.8, 7.6], "bonds_at_the_saddle": "Al–C 2.43 Å", "log10_prefactor": 12.5}, {"step": "Al(CH3)3* → Al(CH3)3(g)", "times": "7/2", "rev-vdW-DF2": [1.17, 1.17, 5.8, 7.8, 9.2], "r²SCAN+rVV10": [1.32, 1.32, 4.2, 6.5, 8.1], "optB88-vdW": [1.18, 1.18, 5.7, 7.8, 9.2], "RPBE": [0.38, 0.38, 13.0, 13.1, 13.1], "log10_prefactor": 18.1}, {"step": "AlH* → Al* + H*", "times": "3", "rev-vdW-DF2": [-0.22, 0.48, 8.2, 9.0, 9.6], "r²SCAN+rVV10": [-0.19, 0.62, 6.6, 7.8, 8.5], "optB88-vdW": [-0.22, 0.5, 7.9, 8.8, 9.5], "RPBE": [-0.22, 0.53, 7.6, 8.6, 9.2], "bonds_at_the_saddle": "Al–H 2.78 Å", "log10_prefactor": 13.2}, {"step": "CH3* + H* → CH4*", "times": "5/2", "rev-vdW-DF2": [0.47, 1.55, -3.9, -1.0, 1.0], "r²SCAN+rVV10": [0.53, 1.68, -5.2, -2.1, 0.0], "optB88-vdW": [0.53, 1.66, -5.0, -2.0, 0.2], "RPBE": [0.3, 1.55, -3.9, -1.0, 1.0], "bonds_at_the_saddle": "C–H 1.45 Å", "log10_prefactor": 12.6}, {"step": "CH4* → CH4(g)", "times": "5/2", "rev-vdW-DF2": [0.13, 0.13, 11.2, 11.2, 11.2], "r²SCAN+rVV10": [0.14, 0.14, 11.1, 11.2, 11.2], "optB88-vdW": [0.16, 0.16, 10.8, 11.0, 11.0], "RPBE": [-0.05, 0.0, 13.0, 12.8, 12.6], "log10_prefactor": 12.4}, {"step": "C* + H* → CH*", "times": "4", "rev-vdW-DF2": [-0.57, 1.39, -1.4, 2.9], "r²SCAN+rVV10": [-0.58, 1.54, -3.0, -0.2, 1.8], "optB88-vdW": [-0.5, 1.44, -1.9, 0.7, 2.5], "RPBE": [-0.61, 1.41, -1.7, 0.9, 2.7], "bonds_at_the_saddle": "C–H 1.79 Å", "log10_prefactor": 13.3}]}]}, "competing_reactions": {"fastest_steps_of_each_reactant_and_ligand": {"NiCp2*": [{"step": "NiCp2* → Ni(Cp)* + (Cp)*", "values": "as above"}, {"step": "NiCp2* → Ni(cyclo[CCHCHCHCH])(Cp)* + H*", "rev-vdW-DF2": [-2.39, 0.3, 2.6, 4.2], "r²SCAN+rVV10": [-2.48, 1.42, -0.3, 2.0, 3.7], "optB88-vdW": [-2.47, 1.33, 0.6, 2.8, 4.4], "RPBE": [-1.8, 1.38, 0.0, 2.3, 4.0], "bonds_at_the_saddle": "C–H 1.75 Å", "log10_prefactor": 14.5}, {"step": "NiCp2* → NiCp2(g)", "rev-vdW-DF2": [1.91, 1.91, -1.6, 1.8, 4.2], "r²SCAN+rVV10": [1.6, 1.6, 1.6, 4.5, 6.5], "optB88-vdW": [1.95, 1.95, -2.1, 1.4, 3.9], "RPBE": [0.85, 0.85, 9.7, 11.2, 12.2], "log10_prefactor": 18.6}], "AlH(CH3)2*": [{"step": "AlH(CH3)2* → AlH(CH3)* + CH3*", "values": "as above"}, {"step": "AlH(CH3)2* → Al(CH3)2* + H*", "values": "as above"}, {"step": "AlH(CH3)2* → AlH(CH3)2(g)", "rev-vdW-DF2": [1.83, 1.83, -1.6, 1.6, 3.8], "r²SCAN+rVV10": [1.94, 1.94, -2.9, 0.6, 3.0], "optB88-vdW": [1.9, 1.9, -2.4, 1.0, 3.3], "RPBE": [1.33, 1.33, 3.7, 5.9, 7.5], "log10_prefactor": 17.6}], "(Cp)*": [{"step": "(Cp)* → cyclo[CCHCHCHCH]* + H*", "rev-vdW-DF2": [0.04, 1.57, -2.0, 0.7, 2.6], "r²SCAN+rVV10": [0.0, 1.54, -1.6, 1.0, 2.9], "optB88-vdW": [-0.01, 1.61, -2.4, 0.3, 2.3], "RPBE": [-0.03, 1.7, -3.4, -0.5, 1.6], "bonds_at_the_saddle": "C–H 1.53 Å", "log10_prefactor": 14.5}, {"step": "(Cp)* → CHCHCHCHCH*", "rev-vdW-DF2": [0.2, 1.62, -3.2, -0.3, 1.7], "r²SCAN+rVV10": [0.08, 1.6, -3.1, -0.2, 1.8], "optB88-vdW": [0.13, 1.63, -3.4, -0.4, 1.7], "RPBE": [0.31, 1.69, -4.0, -1.0, 1.2], "bonds_at_the_saddle": "C–C 2.15 Å", "log10_prefactor": 13.9}], "CH3*": [{"step": "CH3* → CH2* + H*", "rev-vdW-DF2": [-0.02, 1.44, -1.7, 0.7, 2.4], "r²SCAN+rVV10": [0.0, 1.56, -2.9, -0.3, 1.5], "optB88-vdW": [-0.07, 1.49, -2.2, 0.3, 2.1], "RPBE": [0.02, 1.5, -2.4, 0.2, 1.9], "bonds_at_the_saddle": "C–H 1.63 Å", "log10_prefactor": 13.4}, {"step": "CH3* → CH3(g)", "rev-vdW-DF2": [2.63, 2.63, -11.2, -6.5, -3.3], "r²SCAN+rVV10": [2.53, 2.53, -10.2, -5.7, -2.6], "optB88-vdW": [2.64, 2.64, -11.3, -6.7, -3.4], "RPBE": [2.27, 2.27, -7.3, -3.3, -0.6], "log10_prefactor": 16.6}]}, "the_precursor_alone": {"gases_given_off_less_taken_up_per_nm2": {"NiCp2(g)": -3.0, "CpH(g)": 2.7, "H2(g)": 1.7, "AlCp(g)": 0.22}, "left_on_each_nm2": {"cyclo[CCCHCHCH]*": 3.0, "Ni*": 0.2, "CH*": 0.13, "CHCHCH*": 0.05}, "one_of_its_routes": "Ni2Al3(s) + NiCp2(g) → 3 NiAl(s) + CpH(g) + cyclo[CCCHCHCH]* + 1/2 H2(g)", "steps": [{"step": "NiCp2(g) → NiCp2*", "values": "as above"}, {"step": "NiCp2* → Ni(Cp)* + (Cp)*", "values": "as above"}, {"step": "Ni(Cp)* → Ni(cyclo[CCHCHCHCH])* + H*", "rev-vdW-DF2": [0.26, 1.57, -2.4, 0.2, 2.0], "r²SCAN+rVV10": [0.27, 1.71, -3.9, -1.0, 1.0], "optB88-vdW": [0.21, 1.6, -2.7, 0.0, 1.8], "RPBE": [0.33, 1.71, -3.8, -1.0, 1.0], "bonds_at_the_saddle": "C–H 1.58 Å", "log10_prefactor": 14.0}, {"step": "Ni(cyclo[CCHCHCHCH])* → Ni* + cyclo[CCHCHCHCH]*", "rev-vdW-DF2": [0.49, 1.46, -1.6, 1.0, 2.9], "r²SCAN+rVV10": [0.84, 1.75, -4.6, -1.5, 0.8], "optB88-vdW": [0.36, 1.39, -0.9, 1.7, 3.4], "RPBE": [0.53, 1.59, -3.0, -0.1, 2.0], "bonds_at_the_saddle": "Ni–C 3.08 Å", "log10_prefactor": 13.9}, {"step": "cyclo[CCHCHCHCH]* → cyclo[CCCHCHCH]* + H*", "rev-vdW-DF2": [-0.36, 1.36, 0.0, 2.3, 3.9], "r²SCAN+rVV10": [-0.53, 1.3, 0.6, 2.8, 4.3], "optB88-vdW": [-0.41, 1.38, -0.2, 2.1, 3.7], "RPBE": [-0.24, 1.52, -1.7, 0.9, 2.7], "bonds_at_the_saddle": "C–H 1.65 Å", "log10_prefactor": 14.2}, {"step": "(Cp)* + H* → CpH*", "values": "as above"}, {"step": "CpH* → CpH(g)", "values": "as above"}, {"step": "2 H* → H2*", "times": "1/2", "rev-vdW-DF2": [0.8, 1.05, 2.4, 4.2, 5.6], "r²SCAN+rVV10": [0.92, 1.19, 0.9, 3.0, 4.5], "optB88-vdW": [0.87, 1.13, 1.5, 3.5, 5.0], "RPBE": [0.73, 1.05, 2.3, 4.2, 5.6], "bonds_at_the_saddle": "H–H 0.92 Å", "log10_prefactor": 13.4}, {"step": "H2* → H2(g)", "times": "1/2", "rev-vdW-DF2": [0.05, 0.05, 11.5, 11.4, 11.3], "r²SCAN+rVV10": [0.05, 0.05, 11.5, 11.4, 11.3], "optB88-vdW": [0.06, 0.06, 11.3, 11.3, 11.2], "RPBE": [-0.01, 0.0, 12.1, 11.9, 11.8], "log10_prefactor": 11.8}, {"step": "Ni* → Ni(s)", "values": "as above"}, {"step": "Ni2Al3(s) → 2 NiAl(s) + Al*", "reaction_energy_eV": {"rev-vdW-DF2": 0.41, "r²SCAN+rVV10": 0.47, "optB88-vdW": 0.44, "RPBE": 0.33}}, {"step": "1/3 Ni(s) + Al* → 1/3 NiAl3(s)", "times": "3", "reaction_energy_eV": {"rev-vdW-DF2": -0.47, "r²SCAN+rVV10": -0.54, "optB88-vdW": -0.41, "RPBE": -0.43}}, {"step": "1/2 NiAl3(s) → 1/2 NiAl(s) + Al*", "times": "2", "reaction_energy_eV": {"rev-vdW-DF2": 0.09, "r²SCAN+rVV10": 0.14, "optB88-vdW": 0.04, "RPBE": 0.05}}]}, "by_thermodynamics": {"about": "Each reactant's most favourable overall reaction by itself or with the film, whatever its rate, among the calculated solids and this network's gases, by rev-vdW-DF2's free energy at 300 °C.", "NiCp2": {"reaction": "Ni2Al3(s) + NiCp2(g) → 3 NiAl(s) + 15/2 C(s) + 5/2 CH4(g)", "electronic energy, and free energy at 200, 300 and 400 °C with each gas at 1 bar, in eV": {"rev-vdW-DF2": [-6.35, -7.07, -7.21, -7.33], "r²SCAN+rVV10": [-6.23, -6.95, -7.09, -7.21], "optB88-vdW": [-6.35, -7.07, -7.21, -7.33], "RPBE": [-5.18, -5.9, -6.04, -6.17]}, "agreement": "The functionals agree on the sign at 300 °C, where they differ by up to 1.17 eV, or 17% of its mean size."}, "AlH(CH3)2": {"reaction": "AlH(CH3)2(g) → 1/4 Al4C3(s) + H2(g) + 5/4 CH4(g)", "electronic energy, and free energy at 200, 300 and 400 °C with each gas at 1 bar, in eV": {"rev-vdW-DF2": [-1.36, -1.75, -1.82, -1.89], "r²SCAN+rVV10": [-1.48, -1.88, -1.94, -2.01], "optB88-vdW": [-1.33, -1.72, -1.79, -1.85], "RPBE": [-0.99, -1.39, -1.45, -1.52]}, "agreement": "The functionals agree on the sign at 300 °C, where they differ by up to 0.49 eV, or 28% of its mean size."}}, "decomposition_in_the_gas": {"method": "Single points in Gaussian bases in our DFT code, on PBE0-D3(BJ) structures, for the single steps that a search with the learned potential OrbMol-v2 found likeliest. Saddles have transition-state theory's rates, and bonds that break without one a ceiling, from rejoining at every collision. The rates are for 10 Pa of the vapour in 100 Pa of N2, and are forward ones alone, so less is lost where the products rejoin. Surfaces, chains and routes of several steps aren't counted, and can be far faster. Against 5 measured rates of silanes' and aluminium alkyls' eliminations at high pressure, the rates were off by a mean factor of 18.1 in ωB97M-V, 19.8 in PBE0-D3(BJ) and 86.0 in r²SCAN-D4. As free-energy barriers, in ωB97M-V, 8 differences between them of over 0.2 eV (0.68 on average) were 29% off, and 100% had the right sign. So ωB97M-V missed our pass mark (tenfold, with differences under 50% off and 85% right in sign). No transition metal's rate was checked, nor the slowing at low pressure. These rates aren't in the simulation.", "NiCp2": {"fastest_at_400_°C": "NiCp2 → NiCp + Cp", "doubts": ["Some of these results are doubtful; see the notes after them."], "log10 of a ceiling on the calculated channels' forward rate per second at 200, 300 and 400 °C": {"ωB97M-V": [-16.3, -10.0, -5.5], "PBE0-D3(BJ)": [-17.3, -10.8, -6.2], "r²SCAN-D4": [-20.6, -13.5, -8.5], "ωB97M(2)": [-19.8, -12.8, -7.9], "CCSD(T)": [-20.6, -13.5, -8.5]}, "notes_on_the_results": {"doubts": ["ωB97M-V's energy of NiCp2 → NiCp + Cp is 38 kJ/mol below CCSD(T)'s 390 (both electronic), so the main value is unsure."]}}, "AlH(CH3)2": {"fastest_at_400_°C": "AlH(CH3)2 → AlH(CH3) + CH3", "doubts": ["Some of these results are doubtful; see the notes after them."], "log10 of a ceiling on the calculated channels' forward rate per second at 200, 300 and 400 °C": {"ωB97M-V": [-20.9, -14.0, -9.5], "PBE0-D3(BJ)": [-19.9, -12.5, -7.8], "r²SCAN-D4": [-18.8, -11.5, -6.9], "ωB97M(2)": [-21.1, -13.9, -9.3], "CCSD(T)": [-20.2, -13.2, -8.7]}, "notes_on_the_results": {"doubts": ["The splitting of Al2H2(CH3)4 or Al3H3(CH3)6 isn't counted as decomposition. The total lacks their reactions with each other, and the oligomers' own channels."]}}}}, "simulated_growth": {"about": "Simulated every 25 °C. Growth is the metal's atoms a nm² in the last cycle, and counts from 0.15. It's unlimited, as in chemical vapour deposition, if it's over 30 or if a dose of the precursor by itself still deposits over a quarter as much after 200 to 1,900 s of it, on the shared steps, which lack any traps or routes that this cycle's add. That deposit may then still be changing, by tenfold or more. What one reactant deposits otherwise is named at about that share, and etching is a net loss of the metal. Such rates assume an endless supply of gas. Self-limited growth needn't be saturated, since the cycle may clear the residues that stop a reactant by itself. A window is where growth is self-limited, the metal's share of the deposit is within 9 at.% of the film's, the precursor doesn't go on depositing with its residues, and no foreign solid is named. One is named only if it's favoured at the end of every dose (in unlimited growth, of the precursor's), among the elements and the incomplete set of compounds, nearly all binary, that were calculated. The face also has to hold over one atom a nm² of each of its foreign elements, even if only in whole ligands, so a solid may be favoured within a window too. Of several, the one that gains most for each of its atoms is named, though another may be more stable. All four functionals put every checked deposition from a halide, a carbonyl or RuO4 too far uphill, by about half of its enthalpy's mean size, so a lack of growth, or etching, may be false even where they agree.", "doubt": "The precursor's carbon has no sink in the model's main runs, so any that stays shuts the face, and limits the growth by assumption. A lack of deposition by the precursor alone, or a window's upper end, is therefore no sign that it's stable. In the other limit, if its carbon can also become graphite with no barrier, which may be too easy, the precursor alone first goes on depositing at 450 °C in rev-vdW-DF2. Only bare C atoms and chains become graphite, so any other fragments can jam the face, and delay that by over 100 K.", "rev-vdW-DF2": {"°C": [100, 150, 200, 250, 300, 350], "Ni in a cycle": [0, 0.0081, 0, 0, 0, 0, 0], "Ni from the precursor alone, with no sink for its carbon": [0, 0, 0, 0, 0, 0, 0], "Ni from the precursor alone, if its residues can form solids, and its carbon graphite, with no barrier": [0, 0, 0, 0, 0, 0, 0], "atoms from AlH(CH3)2 alone, in one dose after a long exposure of the clean face": [820, 5300, 32000, 250000, 980000, 1800000, 2100000], "still_changing_in_the_last_cycle": "75, 200 and 425 to 450 °C", "C left in broken ligands by its first dose": [15, 15, 15]}, "r²SCAN+rVV10": {"outcomes": {"50 °C": "no growth of Ni2Al3", "75 to 100 °C": "the cycles deposit an excess of the co-reactant's metal; the co-reactant by itself, from the clean face, goes on depositing its own metal", "125 to 175 °C": "the cycles deposit an excess of the co-reactant's metal, with solid Al4C3 favoured; the co-reactant by itself, from the clean face, goes on depositing its own metal", "200 to 650 °C": "the cycles deposit an excess of the co-reactant's metal, with solid C favoured; the co-reactant by itself, from the clean face, goes on depositing its own metal"}, "°C": [100, 150, 200, 250, 300, 350], "Ni in a cycle": [0, 0, 0, 0.0052, 0, 0, 0], "Al in a cycle": [11, 360, 2900, 24000, 150000, 630000, 1900000], "Ni from the precursor alone, with no sink for its carbon": [0, 0, 0, 0.011, 0, 0, 0], "Ni from the precursor alone, if its residues can form solids, and its carbon graphite, with no barrier": [0, 0, 0, 0.011, 0, 0, 0.009], "atoms from AlH(CH3)2 alone, in one dose after a long exposure of the clean face": [11, 370, 2800, 25000, 170000, 740000, 1900000], "still_changing_in_the_last_cycle": "50 and 200 °C", "C left in broken ligands by its first dose": [0, 0.71, 3.1, 7.0, 12, 13], "at_50_°C_where_the_cycles_give_no_growth": {"left_on_each_nm2": {"AlH2(CH3)*": 8.2, "Al*": 5.6, "CH3*": 3.6, "H*": 3.2}}}, "optB88-vdW": {"outcomes": {"50 to 75 °C": "the cycles deposit an excess of the co-reactant's metal; the co-reactant by itself, from the clean face, goes on depositing its own metal", "100 to 150 °C": "the cycles deposit an excess of the co-reactant's metal, with solid Al4C3 favoured; the co-reactant by itself, from the clean face, goes on depositing its own metal", "200 to 650 °C": "the cycles deposit an excess of the co-reactant's metal, with solid C favoured; the co-reactant by itself, from the clean face, goes on depositing its own metal"}, "°C": [100, 150, 200, 250, 300, 350], "Ni in a cycle": [0, 0, 0, 0, 0, 0], "Al in a cycle": [51, 1500, 4200, 3000], "Ni from the precursor alone, with no sink for its carbon": [0, 0, 0, 0, 0, 0, 0], "Ni from the precursor alone, if its residues can form solids, and its carbon graphite, with no barrier": [0, 0, 0, 0, 0, 0, 0], "atoms from AlH(CH3)2 alone, in one dose after a long exposure of the clean face": [130, 1300, 2300, 1700, 22000, 100000], "still_changing_in_the_last_cycle": "50, 175 to 250 and 425 to 450 °C", "C left in broken ligands by its first dose": [15, 16, 16]}, "RPBE": {"outcomes": {"50 to 150 °C": "the cycles deposit an excess of the co-reactant's metal; the co-reactant by itself, from the clean face, goes on depositing its own metal", "175 to 225 °C": "the cycles deposit an excess of the co-reactant's metal, with solid Al4C3 favoured; the co-reactant by itself, from the clean face, goes on depositing its own metal", "250 to 650 °C": "the cycles deposit an excess of the co-reactant's metal, with solid C favoured; the co-reactant by itself, from the clean face, goes on depositing its own metal"}, "°C": [100, 150, 200, 250, 300, 350], "Ni in a cycle": [0, 0, 0, 0, 0, 0, 0], "Al in a cycle": [1300, 11000, 23000, 12000, 6000, 5000, 8500], "Ni from the precursor alone, with no sink for its carbon": [0, 0, 0, 0, 0, 0, 0], "Ni from the precursor alone, if its residues can form solids, and its carbon graphite, with no barrier": [0, 0, 0, 0, 0, 0, 0], "atoms from AlH(CH3)2 alone, in one dose after a long exposure of the clean face": [1300, 11000, 2800, 5100, 3200, 4800, 8400], "still_changing_in_the_last_cycle": "175 to 350 °C", "C left in broken ligands by its first dose": [0, 0, 0, 0, 0]}, "rev-vdW-DF2, if every adsorbate crowds every other": {"50 to 75 °C": "no growth of Ni2Al3", "100 °C": "no growth of Ni2Al3; the co-reactant by itself, from the clean face, goes on depositing its own metal", "125 to 150 °C": "no growth of Ni2Al3, with solid Al4C3 favoured; the co-reactant by itself, from the clean face, goes on depositing its own metal", "175 °C": "the cycles deposit an excess of the co-reactant's metal, with solid Al4C3 favoured; the co-reactant by itself, from the clean face, goes on depositing its own metal", "200 °C": "growth, off the film's composition, with solid Al4C3 favoured; the co-reactant by itself, from the clean face, goes on depositing its own metal", "225 °C": "the cycles deposit an excess of the co-reactant's metal, with solid Al4C3 favoured; the co-reactant by itself, from the clean face, goes on depositing its own metal", "250 to 600 °C": "the cycles deposit an excess of the co-reactant's metal, with solid C favoured; the co-reactant by itself, from the clean face, goes on depositing its own metal", "625 to 650 °C": "the cycles deposit an excess of the co-reactant's metal, off the film's composition, with solid C favoured; the co-reactant by itself, from the clean face, goes on depositing its own metal"}}, "one_simulated_cycle": {"about": "Only the largest amounts are given.", "doses": [{"dose": "NiCp2", "gases_given_off_less_taken_up": {"Al(CH3)3(g)": 0.19, "H2(g)": 0.096, "CH3(g)": 0.024}, "left_after_its_purge": {"Al*": 12, "cyclo[CCCHCHCH]*": 2.9, "C*": 2.5, "CH*": 0.063}, "change_in_solids": {"Al(s)": 0.45}}, {"dose": "AlH(CH3)2", "gases_given_off_less_taken_up": {"AlH(CH3)2(g)": -200000, "Al(CH3)3(g)": 140000, "H2(g)": 100000, "CH3(g)": 740, "AlH2(CH3)(g)": 12, "[AlH(CH3)2]2(g)": -11, "CH4(g)": 7.3}, "left_after_its_purge": {"Al*": 12, "cyclo[CCCHCHCH]*": 2.9, "C*": 2.4, "Al(CH3)*": 1.7, "CH*": 0.25}}]}, "simulated_window_up_to_400_°C": {"rev-vdW-DF2": "none", "r²SCAN+rVV10": "none", "optB88-vdW": "none", "RPBE": "none", "agreement": "No functional has one.", "rev-vdW-DF2, if every adsorbate crowds every other": "none"}}